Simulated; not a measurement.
{"formula": "LaAsP4", "space_group": "P2_1/m", "property": "lattice thermal conductivity", "of": {"temperature_K": 300}, "method": {"name": "the phonons' Boltzmann equation with three-phonon, four-phonon and isotope scattering, and wave-like tunnelling between branches, on forces from r²SCAN", "program": "The DFT code, phono3py 4.13 and FourPhonon 1.3, with our own scripts for the force constants", "known_error": "In our test of r²SCAN near 300 K on 44 crystals that are bonded in three dimensions, it lay typically 13% above single crystals' measured values and 50% above polycrystals', and one in ten was off by a factor of 2."}, "notes": ["As and P are ordered here on sites with like surroundings, over which a real sample may mix them at random. The conductivity is the ordered model's. Scattering by disorder is left out, so the disordered alloy's may be several times lower, above all where it mixes unlike masses.", "The conductivity is a mean over directions, for the perfect lattice as it is at 0 K, whether or not that survives to this temperature.", "The force constants were fitted to the forces in 118 randomly displaced supercells, without the long-range forces of Born charges, for which the crystal's gap in r²SCAN is too narrow.", "The strongest bonds set the cubic forces' share, which says little of a loosely held atom.", "The carriers' medians are weighted by the heat that each mode carries, and that of the free path needn't be the product of the other two. These medians follow whichever modes still carry the heat, so more scattering can raise them.", "The carriers' speed along a direction is only its part that way, and the figures that name no direction are of the mean.", "Branches are counted from the lowest at each wavevector.", "The phonons' mesh has 847 wavevectors, and a listed mode's share of the heat is that of all its equivalent wavevectors together. The modes nearest Γ also stand for the longer waves that the mesh misses, so their shares, and those of the lowest frequencies, depend on the mesh.", "Tunnelling between branches is in the conductivity, and is left out of the shares of the heat and of the medians.", "An element's sites are numbered in the order in which the structure lists them.", "Wavevectors q are in the reciprocal axes of the conventional cell."], "caution": "The crystal's structure or ground state is in some doubt; see the notes after the results.", "structure": {"cell": {"a": 5.132, "b": 9.862, "c": 5.597, "beta": 102.21}, "sites": [["La", "2e", 0.0085, 0.25, 0.1488], ["As", "2e", 0.7101, 0.25, 0.5921], ["P", "4f", 0.2975, 0.0265, 0.8989], ["P", "4f", 0.3803, 0.0841, 0.5507]], "relaxed_in": "r²SCAN", "starting_structure": "a calculated one, made by putting other elements into a structure from the Materials Project or the Crystallography Open Database and relaxing it with the learned potential PET-OMat"}, "values": {"conductivity_W_per_m_K": 4.2, "conductivity_by_axis_W_per_m_K": {"a": 3.0, "b": 5.5, "c": 4.5}, "principal_conductivities_W_per_m_K": [2.2, 4.8, 5.5], "isotopically_pure_conductivity_W_per_m_K": 4.2, "conductivity_in_100_nm_grains_W_per_m_K": 2.6, "conductivity_by_axis_within_one_100_nm_grain_W_per_m_K": {"a": 1.7, "b": 3.5, "c": 2.7}, "frequency_below_which_heat_is_carried_in_100_nm_grains_cm-1": {"50%": 63, "90%": 141}, "percent_of_heat_by_the_lowest_three_branches_in_100_nm_grains": 49, "lattice_thermal_diffusivity_mm2_per_s": 2.7, "isochoric_heat_capacity_MJ_per_m3_K": 1.57, "heat_carriers": {"median_free_path_nm": 53, "median_speed_km_per_s": 2.5, "median_lifetime_ps": 17, "percent_of_heat_capacity_that_carries_half_the_heat": 0.78}, "heat_carriers_along_the_best_direction": {"median_speed_km_per_s": 1.9, "median_lifetime_ps": 14, "percent_of_heat_capacity_that_carries_half_the_heat": 0.66}, "heat_carriers_along_the_worst_direction": {"median_speed_km_per_s": 1.5, "median_lifetime_ps": 18, "percent_of_heat_capacity_that_carries_half_the_heat": 0.43}, "frequency_below_which_heat_is_carried_cm-1": {"50%": 47, "90%": 120}, "percent_of_heat_by_frequency_cm-1": {"0 to 40": 45, "40 to 60": 18, "60 to 80": 13, "80 to 100": 8, "100 to 120": 6, "120 to 140": 4, "140 to 160": 2, "over 160": 5}, "percent_of_heat_by_branch": {"1": 17, "2": 24, "3": 24, "4": 7, "5": 6, "6": 3, "7 to 36": 19}, "modes_that_carry_the_most_heat": [{"branch": 3, "at": "q = (0, 1/7, 0)", "equivalent_wavevectors": 2, "frequency_cm-1": 28, "speed_km_per_s": 5.6, "lifetime_ps": 76, "percent_of_heat": 3.2}, {"branch": 3, "at": "q = (0, 0, 1/11)", "equivalent_wavevectors": 2, "frequency_cm-1": 29, "speed_km_per_s": 5.2, "lifetime_ps": 68, "percent_of_heat": 2.9}, {"branch": 3, "at": "q = (0, 1/7, 1/11)", "equivalent_wavevectors": 4, "frequency_cm-1": 39, "speed_km_per_s": 5.2, "lifetime_ps": 37, "percent_of_heat": 2.6}, {"branch": 2, "at": "q = (1/11, 1/7, 0)", "equivalent_wavevectors": 4, "frequency_cm-1": 23, "speed_km_per_s": 2.9, "lifetime_ps": 100, "percent_of_heat": 2.5}, {"branch": 3, "at": "q = (1/11, 0, 0)", "equivalent_wavevectors": 2, "frequency_cm-1": 25, "speed_km_per_s": 4.7, "lifetime_ps": 57, "percent_of_heat": 2.2}, {"branch": 3, "at": "q = (1/11, 1/7, 0)", "equivalent_wavevectors": 4, "frequency_cm-1": 38, "speed_km_per_s": 5.1, "lifetime_ps": 27, "percent_of_heat": 2.0}, {"branch": 3, "at": "q = (1/11, 1/7, −1/11)", "equivalent_wavevectors": 4, "frequency_cm-1": 48, "speed_km_per_s": 5.1, "lifetime_ps": 25, "percent_of_heat": 1.8}, {"branch": 2, "at": "q = (0, 1/7, 1/11)", "equivalent_wavevectors": 4, "frequency_cm-1": 23, "speed_km_per_s": 3.0, "lifetime_ps": 70, "percent_of_heat": 1.7}], "heat_capacity_weighted_anharmonic_linewidth_percent_of_frequency": 1.1, "cubic_forces_at_classical_thermal_displacements_percent_of_harmonic": 17, "four_phonon_percent_of_heat_carrying_phonons_scattering": 5, "tunnelling_percent_of_conductivity": 2}, "ground_state": {"method": "r²SCAN", "program": "dft", "energy_above_hull_meV_per_atom": 4, "magnetic_order": "none"}, "notes_on_the_results": {"notes": ["The direction of the lowest principal value lies 20° from the normal to b and c.", "The conductivity would be 6% higher without four-phonon scattering, and 1% lower in the relaxation-time approximation.", "Our own correction for the longest sound waves, which phono3py's mesh samples poorly, gives 13% of the conductivity.", "The grains' walls are taken to scatter every phonon. The conductivity in grains includes 0.09 W/(m K) of tunnelling, which was calculated again with the walls' scattering added to the modes' widths. The values by axis within one grain include tunnelling.", "By the fitted force constants, the lowest optical mode at Γ is 73 cm⁻¹, with 85% of its kinetic energy on La; and the lowest mode of the waves that double the cell, at q = (1/2, 0, 0), is 37 cm⁻¹, with 42% of its kinetic energy on La, 39% on P (25% on P1 and 14% on P2) and 19% on As. Under 40 cm⁻¹ the fit can be off by tens of cm⁻¹, and can hide a weak instability. A mode can be low because its atoms are heavy, so these shares needn't show which atom is held most loosely.", "A separate calculation of its harmonic spectrum, by frozen waves, found no imaginary mode at its own wavevectors.", "The remaining notes are on the crystal's structure and ground state.", "In r²SCAN, a gap as narrow as this crystal's is often half the real one, or less."]}, "run_times": {"this_property": ["Drawing of randomly displaced supercells: 2 s on 4 vCPUs (AMD EPYC).", "r²SCAN single point, 122 runs: from 13 s (48 atoms, 18 k-points) to 50 s (60 atoms, 24 k-points) on 16 vCPUs (AMD EPYC), summing to 54 min.", "phono3py and FourPhonon, phonon Boltzmann transport with three-phonon scattering and randomly sampled four-phonon processes, after a fit of force constants to given forces (12 atoms, 847 three-phonon q-points): 5.0 min on 16 vCPUs (AMD EPYC).", "Together these used 16 vCPU-hours."]}}